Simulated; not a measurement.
{"formula": "Pt6CuAl", "space_group": "P4/mmm", "property": "electric field gradients and quadrupole couplings", "method": {"name": "r²SCAN", "program": "dft", "known_error": "These runs use's own PAW data, which differ from the ground state's."}, "notes": ["The gradients are for atoms at rest. Vzz is the tensor's principal value of largest size. A coupling is the size of eQVzz/h, for the isotope's tabulated quadrupole moment Q (Stone, IAEA, INDC(NDS)-0833, 2021). A site's number counts its element's sites in the structure's order.", "Spin–orbit coupling is left out, which can move the gradients at and beside Pt. In our tests it moved some heavy elements' by next to nothing, and Bi's in Bi₂Se₃ by over half."], "caution": "Some of these results are doubtful; see the notes after them.", "structure": {"cell": {"a": 3.878, "c": 7.759}, "sites": [["Pt", "1a", 0, 0, 0], ["Pt", "1b", 0, 0, 0.5], ["Pt", "4i", 0, 0.5, 0.251], ["Cu", "1c", 0.5, 0.5, 0], ["Al", "1d", 0.5, 0.5, 0.5]], "relaxed_in": "r²SCAN", "starting_structure": "a calculated one from the Alexandria database"}, "values": {"sites": {"Pt1": {"Vzz_1e21_V_per_m2": -5.11, "asymmetry": 0.0, "Vzz_axis": "along c"}, "Pt2": {"Vzz_1e21_V_per_m2": -11.4, "asymmetry": 0.0, "Vzz_axis": "along c"}, "Pt3": {"Vzz_1e21_V_per_m2": -8.26, "asymmetry": 0.04, "Vzz_axis": "at right angles to c"}, "Cu": {"Vzz_1e21_V_per_m2": null}, "Al": {"Vzz_1e21_V_per_m2": -0.25, "asymmetry": 0.0, "isotope": "27Al", "quadrupole_coupling_size_MHz": 0.879, "highest_NQR_line_MHz": 0.264}}}, "ground_state": {"method": "r²SCAN", "program": "dft", "energy_above_hull_meV_per_atom": 25, "magnetic_order": "none"}, "notes_on_the_results": {"notes": ["In 10²¹ V/m², Vzz comes out as +0.12 (asymmetry 0.00) at Cu. That isn't given as a value, since it changes much with the k-points.", "By Löwdin's projections in the DFT code, Pt1's d orbitals hold 8.99 electrons, and dxy + dx²−y² − (dxz + dyz)/2 − dz² is +0.09, with z along the axis of Vzz; Pt2's d orbitals hold 8.97 electrons, and dxy + dx²−y² − (dxz + dyz)/2 − dz² is +0.05, with z along the axis of Vzz; Pt3's d orbitals hold 8.98 electrons, and dxy + dx²−y² − (dxz + dyz)/2 − dz² is +0.07, with z along the axis of Vzz. These counts move charge from anions to cations, so they compare only between sites with like neighbours, and to about 0.03 electron. A positive imbalance makes Vzz more positive, but uneven p orbitals, which aren't counted, often outweigh it.", "The gradient at Pt1, Pt2 and Pt3 is what is left of large parts that cancel.", "At Al, a coarser mesh of k-points may change the gradient by up to a quarter, or by 0.04 × 10²¹ V/m² where it is small.", "We haven't compared a gradient at Pt1, Pt2 and Pt3 with measurement, so the known error doesn't cover it."]}, "run_times": {"this_property": ["r²SCAN single point with electric field gradients (8 atoms, 3,388 k-points): 47 s on 4 vCPUs (Intel Xeon).", "r²SCAN single point with electric field gradients on a coarser k-mesh as a check (8 atoms, 1,536 k-points): 53 s on 4 vCPUs (Intel Xeon).", "r²SCAN single point (8 atoms, 810 k-points): 24 s on 4 vCPUs (AMD EPYC).", "Together these used 8.3 vCPU-minutes."]}}